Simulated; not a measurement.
{"material": "amorphous Ge₂₇As₂₃Se₃₁S₁₉", "nominal_atomic_percent": {"As": 23.0, "Ge": 27.0, "S": 19.0, "Se": 31.0}, "how_its_cells_were_made": "A learned potential (a NEP) cooled 6 melts of about 100 atoms (starting temperature 1200 K) at 0.7 K/ps, under 0.3 GPa, and another, PET-MAD, annealed them. VASP, in r²SCAN+rVV10 without spin, then relaxed each glass's atoms and volume at 0 K. The melts were cooled under a load, which was chosen to bring six trial glasses near their measured densities. So fast a quench leaves more disorder than a real glass has, and the composition may really crystallise or unmix.", "cell": "Number 6 of 6. One cell's values scatter about the glass's.", "atoms_in_the_cell": {"As": 24, "Ge": 28, "S": 20, "Se": 32}, "structure": {"method": "A learned potential's quench, last relaxed in r²SCAN+rVV10 by our DFT code.", "cubic_cell_side_angstrom": 14.245, "positions_angstrom": {"As": [[13.31, 13.61, 1.62], [4.16, 0.18, 11.04], [12.58, 13.13, 7.83], [10.63, 12.41, 5.0], [11.76, 1.25, 5.05], [10.18, 3.23, 0.71], [12.75, 4.81, 10.61], [12.89, 13.34, 5.34], [0.55, 1.03, 0.59], [3.02, 8.7, 10.71], [11.52, 12.96, 0.03], [5.29, 8.06, 11.6], [9.43, 7.65, 2.64], [3.37, 11.21, 10.02], [13.66, 2.85, 5.18], [13.36, 13.68, 11.44], [3.12, 3.44, 13.41], [11.39, 0.49, 12.56], [0.04, 6.6, 9.8], [13.18, 9.74, 3.97], [13.3, 8.81, 10.69], [12.51, 3.4, 1.7], [10.57, 11.74, 7.44], [1.13, 13.96, 12.83]], "Ge": [[11.96, 6.69, 5.39], [11.52, 9.52, 7.76], [4.65, 4.29, 2.98], [8.98, 0.75, 10.13], [6.07, 1.23, 8.06], [3.61, 11.09, 7.51], [10.5, 3.63, 8.01], [3.69, 10.88, 1.41], [2.78, 2.07, 4.44], [0.16, 11.48, 7.93], [6.15, 1.49, 5.65], [6.32, 9.82, 13.05], [4.89, 1.71, 13.98], [12.85, 3.85, 7.27], [5.5, 0.41, 3.56], [8.38, 3.73, 6.72], [4.18, 8.24, 3.97], [8.38, 7.05, 14.03], [11.9, 1.14, 2.58], [9.28, 5.44, 3.67], [6.57, 13.07, 13.82], [6.4, 0.86, 12.22], [0.58, 7.42, 13.13], [7.48, 7.76, 10.06], [1.41, 8.04, 2.2], [5.81, 11.3, 4.81], [6.25, 8.83, 7.31], [5.29, 5.8, 12.71]], "S": [[12.73, 8.03, 12.74], [12.57, 7.59, 3.44], [13.8, 3.31, 9.23], [13.33, 2.55, 13.99], [2.38, 3.5, 2.82], [1.26, 5.95, 11.62], [4.02, 8.98, 6.9], [8.72, 3.8, 2.33], [11.19, 4.73, 4.62], [3.34, 0.01, 3.72], [13.74, 9.34, 7.52], [1.18, 11.72, 9.95], [8.08, 2.23, 11.52], [5.3, 12.37, 6.7], [6.15, 11.7, 11.93], [8.3, 1.98, 5.34], [10.64, 1.53, 8.85], [4.28, 13.8, 14.15], [3.86, 10.68, 3.88], [4.29, 5.26, 0.36]], "Se": [[9.82, 0.86, 1.39], [6.3, 6.65, 8.1], [6.13, 10.49, 1.06], [2.17, 1.56, 11.61], [0.12, 10.05, 1.88], [5.95, 2.17, 1.98], [7.64, 5.58, 5.39], [0.57, 6.24, 0.91], [7.1, 10.06, 9.08], [6.88, 3.42, 8.55], [10.0, 13.19, 11.25], [7.44, 13.74, 8.86], [13.06, 11.69, 12.78], [10.26, 7.97, 6.43], [4.56, 3.33, 5.52], [4.31, 4.09, 11.39], [3.86, 1.01, 8.76], [11.1, 10.79, 3.31], [1.76, 11.92, 6.29], [3.61, 8.36, 1.39], [13.65, 6.1, 6.89], [7.33, 9.53, 5.23], [7.63, 5.3, 12.63], [1.81, 7.59, 4.43], [8.62, 9.16, 12.96], [10.5, 5.24, 9.72], [7.16, 7.17, 1.8], [6.93, 12.79, 3.32], [11.0, 8.95, 10.01], [1.92, 9.41, 12.73], [10.54, 6.67, 0.7], [1.16, 1.49, 6.07]]}}, "density": {"method": "The volume that VASP's r²SCAN+rVV10 gave after the learned potential's quench.", "known_error": "It was about 4% under the measured density in 32 chalcogenide glasses and films.", "g_per_cm3": 4.02}, "thermal_conductivity": {"method": "Calculated by the harmonic theory of Allen and Feldman, in r²SCAN+rVV10 without spin, by our plane-wave PAW DFT code. That relaxed the cell's atoms again at its volume, to 0.003 eV/Å, and found its force constants by perturbation theory, at 300 eV and Γ. They were interpolated to 4×4×4 wavevectors, with the long-ranged forces of the Born charges. A mode's diffusivity sums its couplings to the others by the heat flux, and we gave that sum's delta function a Gaussian's standard deviation of 0.47 meV, which is four spacings of the lower half of the modes. The modes have Bose–Einstein statistics, and the structure is frozen at every temperature. Anharmonicity, the long free paths of sound waves, any electrons' heat and a film's interfaces are left out.", "known_error": "It usually reads low, and it failed its check on changes. For about 35 chalcogenide glasses and films at room temperature, it gave a median of about 0.75 of the measured value, and 0.6 to 1.15 for eight in ten. Most bulk selenides read about 0.7, as did Ge₂Sb₂Te₅, the best-measured film, while one laboratory's films and two Te-rich glasses mostly read high. It followed the changes among bulk Ge–Ga–Se glasses, but among like tellurides it did worse than assuming none. Other temperatures are unchecked, and many such glasses soften or crystallise below 600 K.", "at_300_k_w_per_m_k": 0.154, "along_x_y_and_z_at_300_k_w_per_m_k": [0.13, 0.143, 0.189], "by_temperature_w_per_m_k": {"100 K": 0.134, "150 K": 0.145, "200 K": 0.15, "250 K": 0.153, "300 K": 0.154, "400 K": 0.156, "500 K": 0.156, "600 K": 0.157}}, "dielectric_response": {"method": "Perturbation theory in r²SCAN+rVV10 by our DFT code, on one shifted k-point, with the ions' part from the harmonic modes at Γ. One soft mode can dominate that part in a cell.", "known_error": "These weren't checked against measurements, and defect levels in a quenched cell's gap can inflate them. In 99 chalcogenide cells the electronic constant was a median 6% above that of a method in VASP, and the static one 9%.", "electronic_dielectric_constant": 7.45, "static_dielectric_constant": 11.4, "mean_born_charges_e": {"As": 0.66, "Ge": 2.17, "S": -1.71, "Se": -1.32}}, "run_times": ["r²SCAN+rVV10 relaxation, perturbation theory with a field and Allen–Feldman sums in our DFT code (104 atoms): 973 s on 16 vCPUs (AMD EPYC)."]}